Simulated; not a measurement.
{"formula": "CaMg5Bi4", "space_group": "P-3m1", "property": "lattice thermal conductivity", "of": {"temperature_K": 300}, "method": {"name": "the phonons' Boltzmann equation with three-phonon, four-phonon and isotope scattering, and wave-like tunnelling between branches, on forces from r²SCAN+rVV10", "program": "The DFT code, phono3py 4.13 and FourPhonon 1.3, with our own scripts for the force constants", "known_error": "In our test of r²SCAN near 300 K on 7 crystals with such strongly damped phonons, it was typically a factor of 1.4 from the measured value, and mostly too low."}, "notes": ["Ca and Mg are ordered here on sites with like surroundings, over which a real sample may mix them at random. The conductivity is the ordered model's. Scattering by disorder is left out, so the disordered alloy's may be several times lower, above all where it mixes unlike masses.", "The conductivity is a mean over directions, for the perfect lattice as it is at 0 K, whether or not that survives to this temperature.", "The force constants were fitted to the forces in 96 randomly displaced supercells, with Born charges found by perturbation theory with r²SCAN.", "The strongest bonds set the cubic forces' share, which says little of a loosely held atom.", "The carriers' medians are weighted by the heat that each mode carries, and that of the free path needn't be the product of the other two. These medians follow whichever modes still carry the heat, so more scattering can raise them.", "Branches are counted from the lowest at each wavevector.", "The phonons' mesh has 845 wavevectors, and a listed mode's share of the heat is that of all its equivalent wavevectors together. The modes nearest Γ also stand for the longer waves that the mesh misses, so their shares, and those of the lowest frequencies, depend on the mesh.", "Tunnelling between branches is in the conductivity, and is left out of the shares of the heat and of the medians.", "An element's sites are numbered in the order in which the structure lists them.", "Wavevectors q are in the reciprocal axes of the conventional cell.", "The vibrations are calculated without spin–orbit coupling, which can shift them with such heavy atoms.", "The remaining notes are on the crystal's structure and ground state.", "Without spin–orbit coupling, the gap in r²SCAN+rVV10 of a compound of Pb, Bi or Po can be far wider than the real one, as it is in PbTe and Bi₂Te₃.", "With spin–orbit coupling a gap in r²SCAN+rVV10 is usually too narrow, so it needn't be nearer the real one than the gap without."], "caution": "Some of these results are doubtful; see the notes after them.", "structure": {"cell": {"a": 4.69, "c": 15.036}, "sites": [["Ca", "1a", 0, 0, 0], ["Mg", "1b", 0, 0, 0.5], ["Mg", "2d", "1/3", "2/3", 0.1919], ["Mg", "2d", "1/3", "2/3", 0.6795], ["Bi", "2d", "1/3", "2/3", 0.3911], ["Bi", "2d", "1/3", "2/3", 0.8766]], "relaxed_in": "r²SCAN+rVV10", "starting_structure": "a calculated one, made by putting other elements into a structure from the Materials Project or the Crystallography Open Database and relaxing it with the learned potential PET-OMat"}, "values": {"conductivity_W_per_m_K": 1.4, "conductivity_by_axis_W_per_m_K": {"a": 1.4, "b": 1.4, "c": 1.6}, "isotopically_pure_conductivity_W_per_m_K": 1.5, "conductivity_in_100_nm_grains_W_per_m_K": 1.1, "conductivity_by_axis_within_one_100_nm_grain_W_per_m_K": {"a": 1.1, "b": 1.1, "c": 0.91}, "frequency_below_which_heat_is_carried_in_100_nm_grains_cm-1": {"50%": 44, "90%": 121}, "percent_of_heat_by_the_lowest_three_branches_in_100_nm_grains": 44, "lattice_thermal_diffusivity_mm2_per_s": 1.0, "isochoric_heat_capacity_MJ_per_m3_K": 1.38, "heat_carriers": {"median_free_path_nm": 13, "median_speed_km_per_s": 1.6, "median_lifetime_ps": 9.2, "percent_of_heat_capacity_that_carries_half_the_heat": 1.6}, "frequency_below_which_heat_is_carried_cm-1": {"50%": 36, "90%": 78}, "percent_of_heat_by_frequency_cm-1": {"0 to 20": 26, "20 to 40": 29, "40 to 60": 26, "60 to 80": 10, "80 to 100": 2, "100 to 120": 0, "120 to 140": 0, "140 to 160": 0, "160 to 180": 0, "180 to 200": 2, "over 200": 4}, "percent_of_heat_by_branch": {"1": 15, "2": 20, "3": 22, "4": 7, "5": 8, "6": 5, "7 to 30": 23}, "modes_that_carry_the_most_heat": [{"branch": 3, "at": "q = (0, 0, 1/5)", "equivalent_wavevectors": 2, "frequency_cm-1": 15, "speed_km_per_s": 3.4, "lifetime_ps": 250, "percent_of_heat": 10.2}, {"branch": 2, "at": "q = (1/13, 0, 1/5)", "equivalent_wavevectors": 6, "frequency_cm-1": 16, "speed_km_per_s": 1.9, "lifetime_ps": 160, "percent_of_heat": 6.7}, {"branch": 1, "at": "q = (1/13, 0, 1/5)", "equivalent_wavevectors": 6, "frequency_cm-1": 14, "speed_km_per_s": 1.7, "lifetime_ps": 150, "percent_of_heat": 5.4}, {"branch": 3, "at": "q = (1/13, 0, 0)", "equivalent_wavevectors": 6, "frequency_cm-1": 22, "speed_km_per_s": 3.4, "lifetime_ps": 17, "percent_of_heat": 3.1}, {"branch": 2, "at": "q = (0, 1/13, 2/5)", "equivalent_wavevectors": 6, "frequency_cm-1": 22, "speed_km_per_s": 1.8, "lifetime_ps": 75, "percent_of_heat": 2.4}, {"branch": 3, "at": "q = (0, 1/13, 1/5)", "equivalent_wavevectors": 6, "frequency_cm-1": 26, "speed_km_per_s": 3.2, "lifetime_ps": 14, "percent_of_heat": 1.8}, {"branch": 5, "at": "q = (0, 0, 2/5)", "equivalent_wavevectors": 2, "frequency_cm-1": 30, "speed_km_per_s": 3.2, "lifetime_ps": 42, "percent_of_heat": 1.4}, {"branch": 5, "at": "q = (0, 2/13, 1/5)", "equivalent_wavevectors": 6, "frequency_cm-1": 44, "speed_km_per_s": 2.8, "lifetime_ps": 16, "percent_of_heat": 1.2}], "heat_capacity_weighted_anharmonic_linewidth_percent_of_frequency": 5.0, "cubic_forces_at_classical_thermal_displacements_percent_of_harmonic": 24, "four_phonon_percent_of_heat_carrying_phonons_scattering": 14, "tunnelling_percent_of_conductivity": 9}, "ground_state": {"method": "r²SCAN+rVV10", "program": "dft", "energy_above_hull_meV_per_atom": 1, "magnetic_order": "none"}, "notes_on_the_results": {"notes": ["The conductivity would be 17% higher without four-phonon scattering, and unchanged in the relaxation-time approximation.", "Our own correction for the longest sound waves, which phono3py's mesh samples poorly, gives 9% of the conductivity.", "The grains' walls are taken to scatter every phonon. The conductivity in grains includes 0.13 W/(m K) of tunnelling, which was calculated again with the walls' scattering added to the modes' widths. The values by axis within one grain include tunnelling.", "Tunnelling isn't calculated again for the mean values without four-phonon scattering and with one isotope of each element, but is held at 0.13 W/(m K).", "By the fitted force constants, the lowest optical mode at Γ is 36 cm⁻¹, moving the atoms mostly perpendicular to c, with 91% of its kinetic energy on Bi (63% on Bi1 and 28% on Bi2); and the lowest mode of the waves that double the cell, at A, is 17 cm⁻¹, moving the atoms mostly perpendicular to c, with 85% of its kinetic energy on Bi (60% on Bi2 and 26% on Bi1). Under 40 cm⁻¹ the fit can be off by tens of cm⁻¹, and can hide a weak instability. A mode can be low because its atoms are heavy, so these shares needn't show which atom is held most loosely.", "At 300 K its phonons are strongly damped. Heat then also shifts their frequencies, which is left out, and can change the value by a third or more.", "A separate calculation of its harmonic spectrum, by frozen waves, found no imaginary mode at its own wavevectors."]}, "run_times": {"this_property": ["Drawing of randomly displaced supercells: 1 s on 4 vCPUs (Intel Xeon).", "r²SCAN+rVV10 single point, 98 runs: from 7 s (40 atoms, 4 k-points) to 32 s (50 atoms, 20 k-points) on 16 vCPUs (AMD EPYC), summing to 20 min.", "r²SCAN+rVV10 single point, 2 runs (30 atoms, 4 k-points): 10 to 11 s each on 4 vCPUs (AMD EPYC).", "r²SCAN DFPT permittivity and Born charges with their ground state (10 atoms, 192 k-points, 720-point k-mesh for the density and further k-points of its own for the field's response): 2.1 min on 16 vCPUs (AMD EPYC).", "phono3py and FourPhonon, phonon Boltzmann transport with three-phonon scattering and randomly sampled four-phonon processes, after a fit of force constants to given forces (10 atoms, 845 three-phonon q-points): 3.4 min on 16 vCPUs (AMD EPYC).", "Together these used 6.8 vCPU-hours."]}}